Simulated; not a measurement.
{"formula": "Zr(H2PO4)(PO4)·2H2O", "space_group": "P2_1", "property": "large polarons", "method": {"name": "r²SCAN+rVV10, by Fröhlich's model and Feynman's solution of it, from the band masses, the Born charges and the vibrations at Γ, with the response to a field in r²SCAN", "program": "dft", "known_error": "In our tests on six simple semiconductors and halides, the electrons' coupling lay within 20% of the value that follows from measurements in five (listed by Devreese, arXiv:cond-mat/0004497) and was half of it in CuCl (whose measured phonon we took from memory), and holes, edges of d or f bands and compounds of Pb, Bi or Po weren't tested."}, "notes": ["Masses are in electron masses, at the polar phonons' energy from each band edge, and α is the Fröhlich coupling. The model leaves out short-range forces, which can trap a carrier whatever its α.", "Here k is in the reciprocal vectors of the cell that is given.", "The remaining notes are on the crystal's structure and ground state.", "The gap in r²SCAN+rVV10 is typically 20 to 30% too narrow, by our tests."], "caution": "The crystal's structure or ground state is in some doubt; see the notes after the results.", "values": {"electron_frohlich_coupling": 11.3, "electron_polaron_binding_meV": null, "electron_polaron_mass_m_e": null, "hole_frohlich_coupling": null, "hole_polaron_binding_meV": null, "hole_polaron_mass_m_e": null, "mean_longitudinal_polar_phonon_meV": 72}, "structure": {"cell": {"a": 5.384, "b": 6.604, "c": 12.225, "beta": 101.04}, "sites": [["Zr", "2a", 0.1814, 0.0026, 0.369], ["H", "2a", -0.0576, 0.8523, 0.9711], ["H", "2a", 0.0051, 0.9206, 0.0948], ["H", "2a", 0.1675, 0.431, 0.2221], ["H", "2a", 0.111, 0.5953, 0.1274], ["H", "2a", 0.3535, 0.9218, 0.0385], ["H", "2a", 0.4847, 0.5933, 0.1855], ["P", "2a", 0.245, 0.5037, 0.4423], ["P", "2a", 0.3814, 0.4095, 0.8087], ["O", "2a", 0.0825, 0.4995, 0.5321], ["O", "2a", 0.1157, 0.4955, 0.775], ["O", "2a", 0.0649, 0.8334, 0.041], ["O", "2a", 0.1859, 0.3187, 0.3652], ["O", "2a", 0.1864, 0.6916, 0.3693], ["O", "2a", 0.2137, 0.4761, 0.1526], ["O", "2a", 0.3553, 0.175, 0.7958], ["O", "2a", 0.4678, 0.466, 0.9345], ["O", "2a", 0.4296, -0.0066, 0.257], ["O", "2a", 0.4752, 0.0027, 0.502]], "relaxed_in": "r²SCAN+rVV10", "starting_structure": "a measured one from the Crystallography Open Database"}, "ground_state": {"method": "r²SCAN+rVV10", "program": "dft", "energy_above_hull_meV_per_atom": 14, "magnetic_order": "none"}, "notes_on_the_results": {"notes": ["ε∞ is 2.50 and ε₀ is 7.15, and 1/ε∞ − 1/ε₀, as a mean over directions, is 0.260. The longitudinal polar modes that screen most lie between 30 and 154 meV. One mean stands for them only roughly.", "Electrons, at a point near k = (0, 0.2, 0.5): the conductivity mass is 5.2, and α uses ⟨√m⟩² = 8.2, over 2 bands. Summed over the polar modes, α is 11.33, and with a mean phonon of 70 meV the length √(ħ/2mω) is 2.6 Å. The polaron is bound by 1160 meV, and its mass is 6600. With the band's anisotropy, the coupling is taken to add to the polaron's mass as α = 16.65 would in a round band. The bands' mixing, which is left out, would make the polaron heavier. By direction and band, the masses run from about 0.96 to 75 or more, so one mass stands for them only roughly. The polaron's binding and mass count as no value, since so strongly coupled a carrier may well trap itself and hop, which a large polaron's model doesn't describe. Another valley at a point near k = (0.5, 0.34, −0.11), 0.14 eV further from the gap, is left out. At Γ the conduction bands are within 0.02 eV of this edge, which a parabola with that conductivity mass wouldn't be, so the electrons' values are rough.", "Holes, at Γ: their bands are flat in some direction, so they have no mass, and the model doesn't apply.", "The remaining notes are on the crystal's structure and ground state.", "The crystal's relaxation moved far from the starting structure."]}, "run_times": {"this_property": ["r²SCAN+rVV10 finite-difference Γ-point phonons with their ground state (38 atoms, 24 k-points): 25 s on one H100 GPU.", "r²SCAN DFPT permittivity and Born charges with their ground state (38 atoms, 24 k-points, further k-points of its own for the field's response): 55 s on 4 vCPUs (AMD EPYC 9R45).", "r²SCAN+rVV10 single point with band energies, 7 runs (38 atoms, 24 k-points): from 7 s (bands at 5 k-points) to 75 s (bands at 105 k-points) on 16 vCPUs, summing to 2.5 min.", "Together these used 44 vCPU-minutes and 25 s of an H100."]}}